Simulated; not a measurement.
{"property": "how strain changes a hop's barrier", "host": "fluorite-type CaF2", "formula": "CaF2", "defect": "an interstitial Ga", "symbol": "Ga_i", "method": "Plane-wave PAW DFT, in a supercell of 120 sites with one k-point away from Γ, Gaussian smearing of 0.01 eV and no symmetry, at 0 K and without vibrations, dispersion or spin–orbit coupling. The starts are the lowest form and the highest saddle of the lowest path for long-range travel that a search with elastic bands had found in r²SCAN, without strain and with an older build. r²SCAN relaxed the atoms to 0.005 eV/Å without strain, and to 0.01 at each strain of the series. The saddle, to twice those forces, came from a minimum-mode search that tested its curvature and order once but not its ends, and was mostly followed by relaxations across that mode and our own Newton steps along it. HSE06 and PBEsol each moved the atoms again, without strain. Each method has its own lattice and elastic constants, and its cutoff's middle is 570 eV in r²SCAN, 510 eV in HSE06 and 510 eV in PBEsol. Each relaxed cell was searched for lower electronic states. A strained one starts from the unstrained structure and magnetic order, so another form may come lower under strain. Dipoles come from the stress less the perfect supercell's, averaged over the defect's own symmetry. Charged formation energies have Kumagai and Oba's correction, with r²SCAN's static permittivity and its slope in the strain. Their dipoles take the band edge's own slope, in place of the program's estimated offset. A barrier is a plain difference of energies.", "known_error": "This kind missed its check against measurements. The main methods missed five measured migration volumes, all small, by 93% of their mean size on average. Only one was in a host with a gap, germanium, where r²SCAN has the right sign but over twice the size. No saddle's anisotropy was checked. A migration volume can depend on the supercell's size, mostly in oxides and Ge. In r²SCAN a larger supercell changed 13 of 77 migration volumes by over 10% and 0.5 Å³, with a median of 19% among those. Ten of them were among the 32 in oxides, and two among the five in Ge.", "definitions": "Strain and stress are positive in tension. The conventional cell's a lies along x and its b in the plane of x and y, and tensors are listed as xx, yy, zz, yz, xz and xy. The elastic dipole is minus the formation energy's slope in the strain, with the atoms' chemical potentials fixed. The relaxation volume is that energy's slope in the pressure, where 1 Å³ is 6.24 meV/GPa. It's the crystal's change of volume at a fixed number of sites. An atom's listed neighbours are only its nearest, and may leave out bonds that are over about a tenth longer. A charged defect's values depend on where its electrons go, and have the Fermi level tied to the valence band's top unless they name the conduction band. Where a strain splits either edge, dipoles and slopes take its mean. The barrier is the saddle's energy over the lowest form's, which needn't lie beside it, and leaves out the defect's formation. The migration dipole is the saddle's less the mean over the lowest form's orientations, and a positive migration volume means that pressure raises the barrier. Under biaxial strain the crystal is a film on the named plane with a free face, and under uniaxial stress a bar along the named direction with free sides, both by linear elasticity. Slopes are for the printed orientation under each equivalent plane or direction. The series takes at each sign the one that lowers the energy most, as if the defect could turn, and does so for the form and the saddle separately, so it gives the easiest copy of this hop, which needn't be enough for long-range travel. The barrier's slopes hold only while a strain splits the lowest form's orientations by less than kT.", "notes": ["In its lowest form the added Ga has taken a site of Ca, and the lattice nearby has made room for the Ca that it ousted.", "In the search its energy depended noticeably on the supercell's size.", "This charge needn't be the stable one at a given Fermi level.", "The series changes the barrier by more than the margin at which the search met another form. No such rival was strained, so at the larger strains this needn't be the barrier to travel.", "In r²SCAN the correction for the charge's images gives +12 Å³ of the relaxation volume of the lowest form, which is less sure for that.", "In r²SCAN even the far atoms around the saddle moved by a mean 0.11 Å, so its dipole probably depends on the supercell."], "host_crystal": {"space_group": "Fm-3m", "a_b_c_Å": {"r²SCAN": [5.438, 5.438, 5.438], "HSE06": [5.468, 5.468, 5.468], "PBEsol": [5.42, 5.42, 5.42]}, "volume_per_atom_Å3": {"r²SCAN": 13.4, "HSE06": 13.62, "PBEsol": 13.27}, "bulk_modulus_GPa": {"r²SCAN": 89, "HSE06": 83, "PBEsol": 86}, "elastic_constants_in_r²SCAN_GPa": {"C11": 172, "C12": 48, "C44": 35}, "band_gap_eV": {"r²SCAN": 8.03, "HSE06": 9.34, "PBEsol": 7.24}, "gap_under_pressure_meV_per_GPa": {"r²SCAN": 67.1, "HSE06": 76.0, "PBEsol": 67.5}}, "lowest_form": {"charge": 3, "net_spin_μB": 0, "structure_in_r²SCAN": {"point_group_within_0.1_Å": "m", "in_words": "One Ga has 6 F at 1.87 to 1.94 Å, and lies 0.60 Å from a site of Ca, which in the perfect crystal has 8 neighbours at a mean 2.35 Å. One F has 1 Ga at 1.94 Å and 1 Ca at 2.24 Å, and lies 0.79 Å from a site of F, which in the perfect crystal has 4 neighbours at a mean 2.35 Å. One Ca lies between the sites, with 8 F at 2.23 to 2.36 Å, 5 Ca at 3.04 to 3.17 Å and 1 Ga at 3.14 Å. The host's other largest moves are F by 0.83 Å, F by 0.62 Å, F by 0.48 Å and F by 0.46 Å.", "nearest_atoms_Å": ["F 0.65 -0.12 -0.65", "Ca -0.34 1.63 0.35", "Ga -0.30 -1.51 0.30", "F 0.99 -1.98 1.58", "F -1.57 -2.00 -0.99", "F -1.44 -2.58 1.44", "F -1.29 -0.17 1.28", "F 0.87 -2.53 -0.86", "F -1.78 2.56 1.78", "F 1.06 2.68 -1.05", "F -1.82 0.78 -1.17", "F 1.17 0.77 1.82", "F 0.85 3.25 1.57", "F -1.57 3.26 -0.84", "Ca -0.41 1.84 -2.69", "Ca -3.37 1.86 0.22", "Ca -0.21 1.86 3.37", "Ca 2.70 1.86 0.43", "Ca -0.30 4.80 0.30"]}, "Bader_charges_and_volumes_in_r²SCAN": "Ga +2.20 e and 6.8 Å³; F -0.80 e and 14.0 Å³; Ca +1.62 e and 10.0 Å³; the perfect host's Ca +1.69 e and 11.3 Å³; the perfect host's F -0.85 e and 14.4 Å³", "elastic_dipole_eV": {"r²SCAN": [15.5, 21.1, 15.5, -0.2, 3.4, 0.2], "HSE06": [15.9, 22.5, 15.9, 0.0, 2.8, 0.0], "PBEsol": [15.8, 21.3, 15.8, -0.2, 3.0, 0.2]}, "relaxation_volume_Å3": {"r²SCAN": 31.1, "HSE06": 34.7, "PBEsol": 32.7}, "relaxation_volume_with_the_Fermi_level_at_the_conduction_band_Å3": {"r²SCAN": 63.3, "HSE06": 71.3, "PBEsol": 65.2}}, "saddle": {"charge": 3, "net_spin_μB": 0, "structure_in_r²SCAN": {"point_group_within_0.1_Å": "1", "in_words": "One Ga lies between the sites, with 6 F at 1.84 to 1.92 Å. One F lies between the sites, with 1 Ga at 1.92 Å, 1 Ca at 2.33 Å and 1 Ca at 2.55 Å. One F has 1 Ga at 1.84 Å and 3 Ca at 2.32 to 2.38 Å, and lies 0.89 Å from a site of F, which in the perfect crystal has 4 neighbours at a mean 2.35 Å. A site of F, which in the perfect crystal has 4 neighbours at a mean 2.35 Å, is empty, with 3 Ca at 2.42 to 2.58 Å and 1 Ca at 2.77 Å from its middle. A site of F, which in the perfect crystal has 4 neighbours at a mean 2.35 Å, is empty, with 4 Ca at 2.44 to 2.69 Å from its middle. A site of F, which in the perfect crystal has 4 neighbours at a mean 2.35 Å, is empty, with 3 Ca at 2.40 to 2.56 Å and 1 Ca at 2.87 Å from its middle. In all, the count of empty sites is 5, and that of guests and atoms off their own sites 7. The host's other largest moves are Ca by 0.89 Å, F by 0.89 Å, Ca by 0.87 Å and F by 0.66 Å.", "nearest_atoms_Å": ["F 1.80 0.88 -0.92", "F -0.51 0.25 -1.69", "Ga 0.08 0.90 -0.08", "F -0.09 2.63 -0.83", "F -1.61 0.85 0.79", "F 0.39 -0.82 0.66", "F -0.39 -3.52 0.89", "F 0.65 1.47 1.60", "Ca -1.61 -1.26 -0.32", "Ca 1.95 2.82 0.37", "Ca 1.33 -0.66 -2.89", "Ca -1.48 2.10 -2.85", "Ca -4.01 2.20 -0.13", "Ca 4.17 2.29 -2.77", "Ca -1.35 4.94 0.05", "Ca 4.20 -0.53 0.08", "Ca 1.49 5.00 -2.83", "Ca -4.11 -0.59 2.74", "Ca -1.20 2.37 2.78", "F 3.09 4.10 1.59"]}, "Bader_charges_and_volumes_in_r²SCAN": "Ga +2.16 e and 6.2 Å³; F -0.80 e and 14.3 Å³; F -0.78 e and 11.4 Å³", "elastic_dipole_eV": {"r²SCAN": [28.9, 25.7, 21.9, 3.6, 3.3, 9.1], "HSE06": [28.7, 25.9, 21.4, 3.5, 3.3, 8.8], "PBEsol": [28.7, 25.7, 21.9, 3.3, 3.1, 8.4]}, "relaxation_volume_Å3": {"r²SCAN": 45.6, "HSE06": 48.6, "PBEsol": 47.1}, "relaxation_volume_with_the_Fermi_level_at_the_conduction_band_Å3": {"r²SCAN": 77.9, "HSE06": 85.2, "PBEsol": 79.6}}, "hop": {"largest_moves_between_its_ends": "Ca by (0.6, -2.0, 0.4) Å, Ga by (-1.4, -0.7, 0.0) Å and F by (0.8, 1.0, 0.7) Å", "barrier_eV": {"r²SCAN": 1.79, "HSE06": 1.63, "PBEsol": 1.66}, "migration_dipole_eV": {"r²SCAN": [11.6, 8.4, 4.6, 3.6, 3.3, 9.1], "HSE06": [10.7, 7.9, 3.3, 3.5, 3.3, 8.8], "PBEsol": [11.1, 8.1, 4.3, 3.3, 3.1, 8.4]}, "migration_volume_Å3": {"r²SCAN": 14.7, "HSE06": 14.0, "PBEsol": 14.5}, "slopes_of_the_barrier": {"meV_per_%_of_biaxial_strain": {"(0 0 1)": {"r²SCAN": -174, "HSE06": -168, "PBEsol": -168}, "(0 1 0)": {"r²SCAN": -115, "HSE06": -100, "PBEsol": -108}, "(1 0 0)": {"r²SCAN": -65, "HSE06": -56, "PBEsol": -62}}, "meV_per_%_of_strain_under_uniaxial_stress": {"[1 1 0]": {"r²SCAN": -180, "HSE06": -174, "PBEsol": -168}, "[1 -1 0]": {"r²SCAN": 88, "HSE06": 87, "PBEsol": 82}, "[1 0 -1]": {"r²SCAN": 19, "HSE06": 23, "PBEsol": 18}, "[0 1 1]": {"r²SCAN": -69, "HSE06": -66, "PBEsol": -65}, "[1 0 1]": {"r²SCAN": -79, "HSE06": -75, "PBEsol": -74}, "[0 1 -1]": {"r²SCAN": 35, "HSE06": 37, "PBEsol": 33}}}, "classical_rates_with_an_assumed_prefactor_of_1e13_per_s": {"at_400_°C": {"log10_of_hops_per_s": {"r²SCAN": -0.4, "HSE06": 0.8, "PBEsol": 0.6}, "factor_at_1_GPa_of_pressure": {"r²SCAN": 0.21, "HSE06": 0.22, "PBEsol": 0.21}, "range_of_the_methods_in_decades": 1.2}}}, "agreement_of_the_methods": "Each of the defect's volumes and slopes has 3 methods. Of the 14 that aren't close to zero, they agree on every sign, and their range is a median 8% of the largest size.", "series_in_r²SCAN": {"hydrostatic_pressure": {"volume_change_%": [-1.5, 0.0, 1.5], "pressure_GPa": [1.39, 0.0, -1.29], "lowest_form": {"mean_distance_from_Ga_to_its_6_nearest_F_Å": [1.915, 1.914, 1.914]}, "saddle": {"mean_distance_from_Ga_to_its_6_nearest_F_Å": [1.884, 1.886, 1.887]}, "barrier_eV": [1.914, 1.787, 1.668]}, "biaxial_strain_on_(0 0 1)_unless_another_is_named": {"strain_%": [-2.0, -1.0, 0.0, 1.0, 2.0], "stress_GPa": [-4.1, -1.99, 0.0, 1.87, 3.64], "volume_change_per_unit_strain": 1.44, "lowest_form": {"plane": ["(0 1 0)", "(0 1 0)", null, "(0 0 1)", "(0 0 1)"], "mean_distance_from_Ga_to_its_6_nearest_F_Å": [1.909, 1.912, 1.914, 1.912, 1.91]}, "saddle": {"plane": ["(1 0 0)", "(1 0 0)", null, "(0 0 1)", "(0 0 1)"], "mean_distance_from_Ga_to_its_6_nearest_F_Å": [1.881, 1.884, 1.886, 1.886, 1.886]}, "barrier_eV": [1.982, 1.898, 1.787, 1.639, 1.483]}, "uniaxial_stress_along_[1 1 0]_unless_another_is_named": {"strain_%": [-1.0, 0.0, 1.0], "stress_GPa": [-1.04, 0.0, 1.02], "volume_change_per_unit_strain": 0.38, "lowest_form": {"direction": ["[1 0 -1]", null, "[1 0 1]"], "mean_distance_from_Ga_to_its_6_nearest_F_Å": [1.913, 1.914, 1.914]}, "saddle": {"direction": ["[1 -1 0]", null, "[1 1 0]"], "mean_distance_from_Ga_to_its_6_nearest_F_Å": [1.885, 1.886, 1.885]}, "barrier_eV": [1.765, 1.787, 1.64]}}, "run_times": ["r²SCAN relaxation and search for lower states of the perfect supercell, in the DFT code (120 atoms): 142 s on 8 vCPUs (AMD EPYC).", "r²SCAN relaxation and search for lower states, in the DFT code (121 atoms): 160 s on 8 vCPUs (AMD EPYC 9755).", "r²SCAN relaxations and searches for lower states under strain of the perfect supercell, in the DFT code, 8 runs (120 atoms): 189 to 493 s each on 8 vCPUs (AMD EPYC, Intel Xeon).", "r²SCAN relaxations and searches for lower states under strain, in the DFT code (121 atoms): 1,181 s on 8 vCPUs (AMD EPYC 9755).", "r²SCAN saddle search and search for lower states, in the DFT code (121 atoms): 633 s on 8 vCPUs (AMD EPYC 9755).", "r²SCAN saddle searches and searches for lower states under strain, in the DFT code (121 atoms): 1,139 s on 8 vCPUs (AMD EPYC 9755).", "HSE06 relaxation and search for lower states of the perfect supercell, in the DFT code (120 atoms): 22 s on one H200.", "HSE06 relaxation and search for lower states, in the DFT code (121 atoms): 23 s on one H100.", "HSE06 saddle search and search for lower states, in the DFT code (121 atoms): 32 s on one H100.", "PBEsol relaxation and search for lower states of the perfect supercell, in the DFT code (120 atoms): 75 s on 8 vCPUs (AMD EPYC).", "PBEsol relaxation and search for lower states, in the DFT code (121 atoms): 111 s on 8 vCPUs (AMD EPYC 9755).", "PBEsol saddle search and search for lower states, in the DFT code (121 atoms): 124 s on 8 vCPUs (AMD EPYC 9755)."]}